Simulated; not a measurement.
{"formula": "C6H5Cu2N5", "space_group": "P2_1/c", "property": "spin–orbit splittings at the band edges", "method": {"name": "r²SCAN with spin–orbit coupling", "program": "dft", "known_error": "In our tests on 11 semiconductors with no atom heavier than tellurium, r²SCAN's split-off energies were typically 5% under the measured ones (in Carrier and Wei, arXiv:cond-mat/0403409), while its gaps are usually too narrow, and its spin splittings have had only one test against measurement (Sakano et al., arXiv:1205.3005)."}, "notes": ["The bands, and so the gap, were made self-consistent with spin–orbit coupling, with no atom moved.", "The crystal has an inversion, which with time reversal keeps every level twofold, so no band's spins are split.", "Coordinates of k are in the reciprocal axes of the conventional cell.", "The remaining notes are on the crystal's structure and ground state.", "The gap in r²SCAN+rVV10 is typically 20 to 30% too narrow, by our tests."], "structure": {"cell": {"a": 7.113, "b": 14.735, "c": 7.484, "beta": 92.36}, "sites": [["Cu", "4e", 0.0194, 0.0655, 0.0911], ["Cu", "4e", 0.4738, 0.0586, 0.6077], ["C", "4e", 0.0729, 0.7432, 0.9536], ["C", "4e", 0.1616, 0.0416, 0.8727], ["C", "4e", 0.1812, 0.6637, 0.935], ["C", "4e", 0.3242, 0.6731, 0.3616], ["C", "4e", 0.3388, 0.0466, 0.372], ["C", "4e", 0.4298, 0.7493, 0.8457], ["N", "4e", 0.1051, 0.239, 0.4923], ["N", "4e", 0.1456, 0.6749, 0.4137], ["N", "4e", 0.2089, 0.068, 0.2793], ["N", "4e", 0.2876, 0.0591, 0.7822], ["N", "4e", 0.3568, 0.6671, 0.8827], ["H", "4e", 0.1224, 0.5977, 0.9645], ["H", "4e", 0.1507, 0.1802, 0.4384], ["H", "4e", 0.1654, 0.2025, 0.9527], ["H", "4e", 0.382, 0.607, 0.3317], ["H", "4e", 0.4262, 0.2484, 0.1958]], "relaxed_in": "r²SCAN+rVV10", "starting_structure": "a measured one from the Crystallography Open Database"}, "values": {"r²SCAN_gap_without_the_coupling_eV": 1.8, "r²SCAN_gap_with_the_coupling_eV": 1.79, "valence_top_at": "near k = (0.29, 0, 0.33)", "conduction_bottom_at": "near k = (0.33, 0.17, 0.17)", "valence_spin_splitting_meV": 0, "valence_spin_splitting_coefficient_α_eV_Å": 0, "conduction_spin_splitting_meV": 0, "conduction_spin_splitting_coefficient_α_eV_Å": 0}, "ground_state": {"method": "r²SCAN+rVV10", "program": "dft", "energy_above_hull_meV_per_atom": 219, "magnetic_order": "none"}, "notes_on_the_results": {"notes": ["Without the coupling, neither edge is a threefold level that lies clear of the other bands, so no split-off energy is given.", "The remaining notes are on the crystal's structure and ground state.", "Its volume ends 7% smaller and its cell's c ends 7% shorter than in the measured structure from which it began."]}, "run_times": {"this_property": ["r²SCAN single point, 2 runs (72 atoms): 12 s (12 k-points) and 21 s (48 k-points) on 16 vCPUs (AMD EPYC).", "r²SCAN single point with band energies, 3 runs (72 atoms, 12 k-points): from 20 s (bands at 29 k-points) to 31 s (bands at 40 k-points) on 16 vCPUs (AMD EPYC), summing to 82 s.", "r²SCAN+SOC single point with band energies (72 atoms, 12 k-points, with a search for the band edges over many further k-points): 45 s on 16 vCPUs (AMD EPYC).", "Together these used 43 vCPU-minutes."]}}